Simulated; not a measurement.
{"formula": "GdCrBr6", "space_group": "C2", "property": "effective masses", "method": {"name": "r²SCAN+U+rVV10 without spin–orbit coupling or phonons, as the bare bands' conductivity masses, averaged over each edge's carriers at 300 K", "program": "The DFT code and BoltzTraP2 26.3.1", "known_error": "We have no test on magnets, whose masses depend strongly on the functional and the U."}, "notes": ["The layers lie in the ab plane.", "A carrier's mass is the harmonic mean over directions.", "The distance to the next band is the least at one k-point, among the states within 0.1 eV of the edge.", "A density-of-states mass is that of one band with both spins which would hold as many carriers.", "Spin–orbit coupling on its heavy atoms can change the masses markedly.", "The moments are held in their order, which a real crystal may have lost at 300 K. Another order, even of nearly the same energy, can halve or double a heavy mass.", "These masses can depend strongly on the U, and with the same U two codes differed by a quarter in one of our tests. Real carriers in such a crystal may hop as small polarons, which are left out.", "Coordinates of k are in the reciprocal axes of the conventional cell.", "The remaining notes are on the crystal's structure and ground state.", "In our tests on five chlorides and bromides, the gap in r²SCAN with a U was up to 1.5 eV too narrow.", "r²SCAN+U+rVV10 can choose the wrong magnetic order, or give one to a crystal that really has none."], "caution": "The crystal's structure or ground state is in some doubt; see the notes after the results.", "values": {"electron_mass_mₑ": 3.0, "electron_masses_by_direction_mₑ": {"at 7° from [101]": 1.4, "along b": 4.7, "at 6° from [10−1]": 20}, "electron_mass_within_layers_mₑ": 4.7, "electron_density_of_states_mass_mₑ": 3.0, "effective_density_of_conduction_states_at_300_K_per_cm3": 1.3e+20, "conduction_bottom_at": "zone-boundary point k = (0, 1, 0.5)", "distance_to_the_next_conduction_band_of_its_spin_eV": 0.08, "distance_to_the_conduction_bottom_of_the_other_spin_eV": 1.36, "hole_mass_mₑ": 2.6, "hole_masses_by_direction_mₑ": {"at 5° from [101]": 1.1, "along b": 5.2, "at 3° from [10−1]": 10}, "hole_mass_within_layers_mₑ": 4.0, "hole_density_of_states_mass_mₑ": 4.0, "effective_density_of_valence_states_at_300_K_per_cm3": 2e+20, "valence_top_at": "zone-boundary point k = (0, 1, 0)", "distance_to_the_next_valence_band_of_its_spin_eV": 0.06, "distance_to_the_valence_top_of_the_other_spin_eV": 0.02}, "structure": {"cell": {"a": 6.755, "b": 11.694, "c": 6.614, "beta": 109.77}, "sites": [["Gd", "2a", 0, 0, 0], ["Cr", "2a", 0, 0.3324, 0], ["Br", "4c", 0.2246, 0.3304, 0.763], ["Br", "4c", 0.231, 0.1824, 0.2461], ["Br", "4c", 0.2285, 0.4842, 0.2428]], "relaxed_in": "r²SCAN+U+rVV10 (U = 1 eV on Cr)", "starting_structure": "a calculated one from the Open Quantum Materials Database"}, "ground_state": {"method": "r²SCAN+U+rVV10", "program": "dft", "energy_above_hull_meV_per_atom": 38, "magnetic_order": "ferrimagnetic", "kind_of_order_is_decided_in_this_method": false}, "notes_on_the_results": {"notes": ["The remaining notes are on the crystal's structure and ground state.", "The magnetic order is undecided, since the lowest states are too close to rank with confidence.", "The gap depends on the order: in r²SCAN+U+rVV10 and on the same k-points, another state, with opposed spins and no net moment, has a gap that is 0.17 eV wider."]}, "run_times": {"this_property": ["r²SCAN+U+rVV10 single point with band energies, 5 runs (8 atoms, 192 k-points, spin-polarised): from 20 s (bands at 320 k-points) to 43 s (bands at 293 k-points) on 16 vCPUs, summing to 2.7 min.", "BoltzTraP2, band interpolation and Boltzmann transport (8 atoms, 12 bands, 498 irreducible k-points): 11 s on 4 vCPUs (Intel Xeon).", "Together these used 43 vCPU-minutes."]}}